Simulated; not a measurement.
{"formula": "KZn4AsP2", "space_group": "R-3m", "property": "effective masses", "method": {"name": "r²SCAN without spin–orbit coupling or phonons, as the bare bands' conductivity masses, averaged over each edge's carriers at 300 K", "program": "The DFT code and BoltzTraP2 26.3.1", "known_error": "In our tests against HSE06 with spin–orbit coupling, r²SCAN's mean masses were 8% off for the electrons of 12 semiconductors and 13% off for the holes of nine, which were mostly too light."}, "notes": ["A carrier's mass is the harmonic mean over directions.", "The distance to the next band is the least at one k-point, among the states within 0.1 eV of the edge.", "Spin–orbit coupling splits a degenerate valence top, and can make the holes' density-of-states mass lighter.", "Coordinates of k are in the reciprocal axes of the conventional cell."], "structure": {"cell": {"a": 4.054, "c": 34.715}, "sites": [["K", "3a", 0, 0, 0], ["Zn", "6c", 0, 0, 0.1982], ["Zn", "6c", 0, 0, 0.4114], ["As", "3b", 0, 0, 0.5], ["P", "6c", 0, 0, 0.266]], "relaxed_in": "r²SCAN", "starting_structure": "a calculated one from the Open Quantum Materials Database"}, "values": {"electron_mass_mₑ": 0.32, "electron_masses_by_direction_mₑ": {"in the ab plane": 0.23, "along c": 1.4}, "electron_density_of_states_mass_mₑ": 2.2, "effective_density_of_conduction_states_at_300_K_per_cm3": 8.1e+19, "conduction_bottom_at": "near k = (0.41, 0, 1.26)", "distance_to_the_next_conduction_band_eV": 0.55, "hole_mass_mₑ": 0.53, "hole_masses_by_direction_mₑ": {"in the ab plane": 0.37, "along c": 4.6}, "hole_density_of_states_mass_mₑ": 1.2, "effective_density_of_valence_states_at_300_K_per_cm3": 3.3e+19, "valence_top_at": "Γ", "distance_to_the_next_valence_band_eV": 0.0}, "ground_state": {"method": "r²SCAN", "program": "dft", "energy_above_hull_meV_per_atom": 10, "magnetic_order": "none"}, "notes_on_the_results": {"notes": ["Two bands meet at the valence top, to within 5 meV.", "The remaining notes are on the crystal's structure and ground state.", "The crystal lies 10 meV per atom above another structure of this formula, one from our own calculations in space group Cmcm.", "At its size, the gap in r²SCAN is typically 20 to 40% too narrow, by our tests, and can be under half the real one."]}, "run_times": {"this_property": ["r²SCAN single point with band energies, 2 runs (8 atoms, 169 k-points): 7 s (bands at 1 k-point) and 10 s (bands at 48 k-points) on 4 vCPUs (AMD EPYC).", "r²SCAN single point with band energies, 5 runs (8 atoms, 169 k-points): from 9 s (bands at 206 k-points) to 22 s (bands at 320 k-points) on 16 vCPUs, summing to 64 s.", "BoltzTraP2, band interpolation and Boltzmann transport (8 atoms, 3 bands, 718 irreducible k-points): 28 s on 4 vCPUs (Intel Xeon).", "Together these used 20 vCPU-minutes."]}}